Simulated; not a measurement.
{"formula": "BeSnAs2", "space_group": "I-42d", "property": "point defect", "of": {"defect": "Sb on Sn's site"}, "method": {"name": "HSE06 supercell at one k-point, with the atoms held where r²SCAN left them after a search in PBEsol, and corrected for its size", "program": "VASP 6.6.1, with our DFT code for the band gap and the permittivities, and pydefect 0.10.1 for the correction", "known_error": "Twenty donors' levels were 0.13 eV from measured ones on average, but the eight deeper than 0.1 eV were 0.3 off and the worst 1.2."}, "notes": ["Charges from +1 to −1 were calculated, in a supercell of 48 atoms whose images lie 10.5 Å apart. There, at one mean-value k-point, away from Γ, VASP relaxed seven defect structures with PBEsol, and then, with r²SCAN, the best at each charge that the defect held. A relaxation stops, often at its first step in the second functional, once it is predicted to gain under 4 meV more in the first or 8 meV in the second, and that gain is counted. One that runs out of steps may have up to 50 meV left. The size correction (after Kumagai and Oba) uses a static permittivity of 13.2 to 13.3 by axis.", "Only the nearest neighbours are listed, so longer bonds may be left out.", "The remaining notes are on the crystal's structure and ground state.", "With spin–orbit coupling a gap in r²SCAN is usually too narrow, so it needn't be nearer the real one than the gap without."], "caution": "Some of these results are doubtful; see the notes after them.", "values": {"host_band_gap_eV": 1.33}, "structure": {"cell": {"a": 5.613, "c": 11.295}, "sites": [["Be", "4a", 0, 0, 0], ["Sn", "4b", 0, 0, 0.5], ["As", "8d", 0.1974, 0.25, 0.125]], "relaxed_in": "r²SCAN", "starting_structure": "a calculated one from the Materials Project"}, "ground_state": {"method": "r²SCAN", "program": "our DFT code", "energy_above_hull_meV_per_atom": 0, "magnetic_order": "none"}, "notes_on_the_results": {"notes": ["VASP then ran HSE06 on three of the defect's structures and on the perfect cell, with the atoms held. Those are the states that were stable in r²SCAN or might become so, and the hybrid hasn't tested any other charge. The valence-band top is the perfect cell's highest level, moved by r²SCAN's step from its k-point to the true top, and the gap of 1.3 eV is HSE06's by our DFT code. These values leave out spin–orbit coupling, which narrows the ground state's gap by 0.11 eV.", "A carrier is widely spread in the hybrid. In so small a cell its exchange with itself and the size correction then make its level too deep, so that isn't settled.", "As the Fermi level rises through the gap, the defect's charge seems to go from +1 to 0, then −1. (+1/0) isn't settled, and came out 0.91 eV above the valence-band top and 0.42 eV below the conduction-band bottom. (0/−1) isn't settled, and came out 1.15 eV above the valence-band top and 0.18 eV below the conduction-band bottom.", "Counting from the valence-band top, the study from r²SCAN's energies, in the same gap, has (+1/0) at 0.90 eV; (0/−1) at 1.16 eV.", "At a charge of +1, it has 4 As at 2.63 Å, where Sn had 4 As at 2.62 Å. At a charge of 0, with one unpaired electron and 63% of the atoms' spin on four As and one Sb, it has 4 As at 2.68 Å, where Sn had 4 As at 2.62 Å. At a charge of −1, it has 4 As at 2.72 Å, where Sn had 4 As at 2.62 Å.", "At a charge of 0 and −1 a carrier has a wide orbital, which in so small a cell gains up to 0.12 eV too much by exchange with itself, so it may be bound that much less.", "At a charge of −1 the extra electrons spread widely from each of the search's usual starting structures that settled in PBEsol, whose conduction band lies too low. So three distorted starting structures were relaxed again at a k-point where that band lies 0.56 eV higher. The lowest structure that kept those electrons localised gave no such state back at the usual k-point, with its atoms held. A DX centre isn't ruled out.", "The remaining notes are on the crystal's structure and ground state.", "At its size, the gap in r²SCAN is typically 20 to 40% too narrow, by our tests, and can be under half the real one."]}, "run_times": {"this_property": ["Our DFT code, r²SCAN single point (8 atoms, 75 k-points): 9 s on 4 vCPUs (Intel Xeon Platinum 8375C).", "Our DFT code, HSE06 single point with band energies, 2 runs (8 atoms, 75 k-points, bands at 1 k-point): 29 s each on 16 vCPUs.", "Our DFT code, r²SCAN single point with band energies (8 atoms, 5×5×5 k-mesh, bands at 4 k-points): 6 s on 4 vCPUs (AMD EPYC).", "Our DFT code, r²SCAN DFPT Γ-point phonons, permittivity and Born charges with their ground state (8 atoms, 147 k-points, 8×8×8 k-mesh for the density and further k-points of its own for the field's response): 5.8 min on 4 vCPUs (Intel Xeon Platinum 8375C).", "pydefect, finite-size charge corrections, 10 runs: 2 to 3 s each on 4 vCPUs (AMD EPYC), summing to 22 s.", "Its runs, timed or not, include those on the perfect crystal, and the semilocal search for the defect's structures."]}}